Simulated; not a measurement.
{"formula": "BaSc2Te4", "space_group": "Pnma", "property": "point defect", "of": {"defect": "Sc vacancy", "site": ["Sc", "4c", 0.0561, 0.25, 0.3904]}, "method": {"name": "HSE06 supercell at one k-point, with the atoms held where r²SCAN+rVV10 left them after a search in PBEsol, and corrected for its size", "program": "VASP 6.6.1, with our DFT code for the band gap and the permittivities, and pydefect 0.10.1 for the correction", "known_error": "This sort of defect wasn't checked systematically, but donors' levels deeper than 0.1 eV were 0.3 eV from measured ones on average, and anion vacancies' 0.5 eV; it binds localised holes less deeply than our study in r²SCAN, by up to 2 eV in the widest gaps."}, "notes": ["Charges from +1 to −3 were calculated, in a supercell of 84 atoms whose images lie 12.9 Å apart. There, at one mean-value k-point, away from Γ, VASP relaxed 32 defect structures with PBEsol, and then, with r²SCAN+rVV10, the best at each charge that the defect held. A relaxation stops, often at its first step in the second functional, once it is predicted to gain under 4 meV more in the first or 8 meV in the second, and that gain is counted. One that runs out of steps may have up to 50 meV left. The size correction (after Kumagai and Oba) uses a static permittivity of 16 to 20 by axis. Of two sites it is on the one that is lowest at a charge of −3, by 0.26 eV in PBEsol. Its other charges were started only there, and on another site its levels may differ.", "At a charge of −1 or above, the vacancy's holes can bond the anions around it in many ways. So further starting structures brought those anions together, or moved one towards the empty site. The most promising new structures, if any, were also relaxed in r²SCAN+rVV10, and count where it finds them clearly lower. A still lower one isn't ruled out.", "The remaining notes are on the crystal's structure and ground state.", "Without spin–orbit coupling, a narrow gap in r²SCAN+rVV10 of a compound of Sb, Te, Hg or Tl can be too wide as well as too narrow.", "With spin–orbit coupling a gap in r²SCAN+rVV10 is usually too narrow, so it needn't be nearer the real one than the gap without."], "caution": "Some of these results are doubtful; see the notes after them.", "structure": {"cell": {"a": 13.349, "b": 4.284, "c": 15.595}, "sites": [["Ba", "4c", 0.2374, 0.25, 0.1718], ["Sc", "4c", 0.0561, 0.25, 0.3904], ["Sc", "4c", 0.0804, 0.25, 0.9035], ["Te", "4c", 0.0882, 0.25, 0.5738], ["Te", "4c", 0.297, 0.25, 0.8502], ["Te", "4c", 0.3781, 0.25, 0.5264], ["Te", "4c", 0.4716, 0.25, 0.2845]], "relaxed_in": "r²SCAN+rVV10", "starting_structure": "a calculated one from the Materials Project"}, "values": {"host_band_gap_eV": 1.04, "stable_charges": null, "transition_levels": [{"charges": "+1/-1", "above_valence_band_eV": null, "below_conduction_band_eV": null}, {"charges": "-1/-3", "above_valence_band_eV": 0.42, "below_conduction_band_eV": 0.62}]}, "ground_state": {"method": "r²SCAN+rVV10", "program": "our DFT code", "energy_above_hull_meV_per_atom": 0, "magnetic_order": "none"}, "notes_on_the_results": {"notes": ["VASP then ran HSE06 on five of the defect's structures and on the perfect cell, with the atoms held. Those are the states that were stable in r²SCAN or might become so, and the hybrid hasn't tested any other charge. The valence-band top is the perfect cell's highest level, moved by r²SCAN's step from its k-point to the true top, and the gap of 1.0 eV is HSE06's by our DFT code. These values leave out spin–orbit coupling, which narrows the ground state's gap by 0.22 eV.", "As the Fermi level rises through the gap, the defect's charge seems to go from +1 to −1, then −3. (+1/−1) isn't settled: at a charge of 0, its hole might trap itself in so polar a crystal, and no distortion that would trap it was calculated. Whatever that state's energy, the charges +1 and −1 cross 0.21 eV above the valence-band top and 0.83 eV below the conduction-band bottom, so the acceptor level is at least that deep. The charge of +1 may not be stable at all, since the state at a charge of 0 may lie lower. (−1/−3) lies 0.42 eV above the valence-band top and 0.62 eV below the conduction-band bottom. It takes more than one electron at once, but there the charge −2 lies 0.08 eV higher, so near that a negative U isn't shown.", "Counting from the valence-band top, the study from r²SCAN+rVV10's energies, in the same gap, has (+1/−1) unsettled at 0.13 eV; (−1/−2) at 0.27 eV; (−2/−3) at 0.39 eV. That study's energy at a charge of −2 isn't plain r²SCAN's, whose self-interaction tends to spread a carrier. The trapped hole's energy is taken from its orbital, as calculated in the same structure without that carrier.", "At a charge of −3, its 6 nearest Te (at first 2.89 to 2.97 Å away) move about 0.05 Å outwards. At a charge of −1, its 6 nearest Te (at first 2.89 to 2.97 Å away) move by up to 0.2 Å outwards and 0.5 Å inwards, and two Te have formed a bond of 2.83 Å. At a charge of +1, one Te atom nearby moves 2.3 Å, into the empty site, and then has 4 Te at 3.01 Å.", "With self-interaction taken out, the study in r²SCAN traps a hole 0.39 eV from the valence-band top, at a charge of −2. Methods can differ by half an eV or more on such a carrier, even on one structure.", "At a charge of +1 it has in effect become Te on Sc's site beside a vacancy of Te. No barrier to that change was calculated, so a plain vacancy may persist, with other levels. Only the nearest neighbours are listed, so longer bonds may be left out.", "The remaining notes are on the crystal's structure and ground state.", "The ground state's band edges weren't searched for again with spin–orbit coupling, so its gap with that may be too wide."]}, "run_times": {"this_property": ["Our DFT code, r²SCAN single point, 2 runs (28 atoms): 23 s (12 k-points) and 91 s (60 k-points) on 4 vCPUs (Intel Xeon).", "Our DFT code, r²SCAN single point with band energies (28 atoms, 24 k-points, bands at 63 k-points): 4 s on one H100 GPU.", "Our DFT code, r²SCAN single point with band energies (28 atoms, 24 k-points, bands at 4 k-points): 67 s on 4 vCPUs (Intel Xeon Platinum 8375C).", "Our DFT code, HSE06 single point with band energies (28 atoms, 10 k-points, bands at 1 k-point): 4.8 min on 32 vCPUs (AMD EPYC).", "Our DFT code, r²SCAN single point with band energies (28 atoms, 24 k-points, bands at 4 k-points): 16 s on 16 vCPUs (AMD EPYC).", "Our DFT code, r²SCAN DFPT Γ-point phonons, permittivity and Born charges with their ground state (28 atoms, 60 k-points, further k-points of its own for the field's response): 9.6 min on 16 vCPUs (AMD EPYC).", "pydefect, finite-size charge corrections, 42 runs: 2 to 4 s each on 4 vCPUs, summing to 1.7 min.", "Its runs, timed or not, include those on the perfect crystal, and the semilocal search for the defect's structures."]}}